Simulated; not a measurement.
{"formula": "NH4HCO2", "space_group": "Pc", "property": "band gap", "method": {"name": "HSE06, without phonons or spin–orbit coupling, but for the values that name the coupling", "program": "dft", "known_error": "In our tests on crystals of molecules or rare-gas atoms, HSE06's gap was 2 to 4.6 eV narrower than our G₀W₀'s and 3.8 narrower than one measured band gap, though 0.3 above one edge of absorption."}, "notes": ["Coordinates of k are in the reciprocal axes of the conventional cell."], "values": {"band_gap_eV": 6.39, "gap_type": "indirect", "valence_top_at": "zone-boundary point k = (0, 0.5, 0)", "conduction_bottom_at": "zone-boundary point k = (0.5, 0.5, 0)", "least_direct_gap_eV": 6.46, "least_direct_gap_at": "zone-boundary point k = (0.5, 0.5, 0)", "band_gap_with_spin_orbit_eV": 6.39}, "structure": {"cell": {"a": 3.577, "b": 4.654, "c": 9.025, "beta": 89.22}, "sites": [["C", "2a", 0, 0.1224, 0], ["H", "2a", 0.0095, 0.06, 0.4209], ["H", "2a", 0.3196, 0.4042, 0.2006], ["H", "2a", 0.334, 0.237, 0.6708], ["H", "2a", 0.6471, 0.3917, 0.7875], ["H", "2a", 0.6713, 0.4607, 0.603], ["O", "2a", 0.0797, 0.0719, 0.1328], ["O", "2a", 0.9093, 0.3646, 0.9499], ["N", "2a", 0.493, 0.4194, 0.6919]], "relaxed_in": "r²SCAN+rVV10", "starting_structure": "a calculated one from the Materials Project"}, "ground_state": {"method": "r²SCAN+rVV10", "program": "dft", "energy_above_hull_meV_per_atom": 56, "band_gap_eV": 5.03, "magnetic_order": "none"}, "notes_on_the_results": {"notes": ["Spin–orbit coupling doesn't change the gap in r²SCAN on this structure, and so is taken not to change HSE06's."]}, "run_times": {"this_property": ["HSE06 single point with band energies (18 atoms, 32 k-points, bands at 4 k-points): 16 s on 16 vCPUs (AMD EPYC).", "r²SCAN single point (18 atoms, 60 k-points): 8 s on 4 vCPUs (AMD EPYC).", "r²SCAN single point (18 atoms, 252 k-points): 7 s on 16 vCPUs (AMD EPYC).", "r²SCAN single point with band energies (18 atoms, 60 k-points, bands at 150 k-points): 10 s on 16 vCPUs (AMD EPYC).", "r²SCAN single point with band energies, 2 runs (18 atoms, 60 k-points): 9 s (bands at 30 k-points) and 11 s (bands at 19 k-points) on 4 vCPUs (AMD EPYC).", "r²SCAN+SOC single point with band energies (18 atoms, 60 k-points, with a search for the band edges over many further k-points): 20 s on 16 vCPUs (AMD EPYC).", "Together these used 16 vCPU-minutes.", "Of these, the runs added for a study of the band edges with spin–orbit coupling (methods run: r²SCAN, r²SCAN+SOC) used 12 vCPU-minutes.", "A calculation may also rest on runs that weren't added for it."]}}